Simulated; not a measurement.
{"formula": "LaMoN3", "space_group": "C2/c", "property": "electric field gradients and quadrupole couplings", "method": {"name": "r²SCAN", "program": "dft", "known_error": "In our tests on 74 crystals, 83 quadrupole couplings of various elements lay typically 10% from the measured ones, and within 25% four times in five, though small ones can be far off."}, "notes": ["The gradients are for atoms at rest. Vzz is the tensor's principal value of largest size. A coupling is the size of eQVzz/h, for the isotope's tabulated quadrupole moment Q (Stone, IAEA, INDC(NDS)-0833, 2021). A site's number counts its element's sites in the structure's order.", "The remaining notes are on the crystal's structure and ground state.", "The gap in r²SCAN is typically 20 to 30% too narrow, by our tests."], "values": {"sites": {"La1": {"Vzz_1e21_V_per_m2": 10.6, "asymmetry": 0.23, "isotope": "139La", "quadrupole_coupling_size_MHz": 52.9, "highest_NQR_line_MHz": 11.3}, "La2": {"Vzz_1e21_V_per_m2": 18.8, "asymmetry": 0.12, "isotope": "139La", "quadrupole_coupling_size_MHz": 93.8, "highest_NQR_line_MHz": 20.1}, "Mo": {"Vzz_1e21_V_per_m2": 6.34, "asymmetry": 0.45, "isotope": "95Mo", "quadrupole_coupling_size_MHz": 3.37, "highest_NQR_line_MHz": 0.975}, "N1": {"Vzz_1e21_V_per_m2": 1.62, "asymmetry": 0.43, "Vzz_axis": "at 89° to its shortest bond (to Mo)", "isotope": "14N", "quadrupole_coupling_size_MHz": 0.798, "highest_NQR_line_MHz": 0.685}, "N2": {"Vzz_1e21_V_per_m2": -2.25, "asymmetry": 0.45, "Vzz_axis": "at 13° to its shortest bond (to Mo)", "isotope": "14N", "quadrupole_coupling_size_MHz": 1.11, "highest_NQR_line_MHz": 0.962}, "N3": {"Vzz_1e21_V_per_m2": 0.83, "asymmetry": 0.66, "Vzz_axis": "at 82° to its shortest bond (to Mo)", "isotope": "14N", "quadrupole_coupling_size_MHz": 0.411, "highest_NQR_line_MHz": 0.376}}}, "structure": {"cell": {"a": 10.797, "b": 10.099, "c": 6.294, "beta": 107.72}, "sites": [["La", "4e", 0, 0.0927, 0.25], ["La", "4e", 0, 0.6833, 0.25], ["Mo", "8f", 0.2093, 0.4102, 0.2539], ["N", "8f", 0.1149, 0.112, 0.6545], ["N", "8f", 0.1333, 0.2594, 0.1453], ["N", "8f", 0.1506, 0.4778, 0.4986]], "relaxed_in": "r²SCAN", "starting_structure": "a calculated one from the Materials Project"}, "ground_state": {"method": "r²SCAN", "program": "dft", "energy_above_hull_meV_per_atom": 0, "magnetic_order": "none"}, "notes_on_the_results": {"notes": ["By Löwdin's projections, N1's p orbital along the axis of Vzz holds 1.34 electrons, and the two across it 1.37 each on average; N2's p orbital along the axis of Vzz holds 1.33 electrons, and the two across it 1.33 each on average; N3's p orbital along the axis of Vzz holds 1.39 electrons, and the two across it 1.38 each on average. These counts move charge from anions to cations, so they compare only between sites with like neighbours, and to about 0.03 electron. In our tests an imbalance of under 0.2 electron followed the gradient poorly."]}, "run_times": {"this_property": ["r²SCAN single point with electric field gradients (20 atoms, 120 k-points): 9 s on 16 vCPUs (AMD EPYC).", "r²SCAN single point (20 atoms, 120 k-points): 15 s on 16 vCPUs (AMD EPYC).", "Together these used 6.4 vCPU-minutes."]}}